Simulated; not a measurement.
{"formula": "TlCrTe2", "space_group": "P-3m1", "property": "magnetic moments under pressure", "method": {"name": "r²SCAN+rVV10, from cells of slightly less and more volume with the shape and atoms relaxed, at 0 K", "program": "dft", "known_error": "In our tests of r²SCAN on three strongly magnetic metals, the net moment's fall with pressure was within 12% of the measured one in two of them, but three times too small in YFe₂, and in 29 crystals whose d ln m/d ln V was 1 or more, another meta-GGA found no magnetic order in half, and typically differed by a factor of two in the rest."}, "notes": ["The values leave out spin–orbit coupling.", "The remaining notes are on the crystal's structure and ground state.", "r²SCAN+rVV10 can give a metal moments that are too large, or that the real one lacks, and can choose the wrong order."], "caution": "The crystal's structure or ground state is in some doubt; see the notes after the results.", "values": {"log_moment_slope_with_log_volume": 0.47, "hydrostatic_bulk_modulus_GPa": 43.6}, "structure": {"cell": {"a": 4.078, "c": 7.891}, "sites": [["Tl", "1a", 0, 0, 0], ["Cr", "1b", 0, 0, 0.5], ["Te", "2d", "1/3", "2/3", 0.3153]], "relaxed_in": "r²SCAN+rVV10", "starting_structure": "a calculated one from the Materials Project"}, "ground_state": {"method": "r²SCAN+rVV10", "program": "dft", "energy_above_hull_meV_per_atom": 0, "magnetic_order": "antiferromagnetic", "kind_of_order_is_decided_in_this_method": false}, "notes_on_the_results": {"notes": ["With 2% less and more volume (steps of 0.02 in ln V), and the shape and atoms relaxed, in the same magnetic order, the pressure changes by +0.91 and −0.83 GPa, which is a bulk modulus of 43.6 GPa. Each 1% of volume changes a by 0.32% and c by 0.35%.", "The integral of the spin density's size, which is 1.02 μB per atom, changes by −0.93% when squeezed and by +0.93% when stretched, so d ln m/d ln V is 0.47.", "The remaining notes are on the crystal's structure and ground state.", "The magnetic order is undecided, since the lowest states are too close to rank with confidence."]}, "run_times": {"this_property": ["r²SCAN+rVV10 relaxation in a fixed cell, 5 runs (16 atoms, 288 k-points, spin-polarised): from 28 s (1 step) to 52 s (3 steps) on 16 vCPUs (AMD EPYC), summing to 3.3 min."]}}